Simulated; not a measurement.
{"formula": "La2GaAl", "space_group": "P4/mmm", "property": "relaxed structure and formation energy", "method": {"name": "r²SCAN", "program": "dft", "known_error": "On alloys and other crystals with few anions or none in our tests, it missed measured formation enthalpies by 0.05 eV per atom and volumes by 1.5% on average. Its competing phases and elements may have used any of our builds. Put on one zero, their energies agreed within 0.13 meV per atom in nine of ten, but about one magnetic run in fifty ended in another state."}, "notes": ["A learned potential took the relaxation's first steps, and DFT finished it. No distortion of lower symmetry was looked for, except any that an order of spins or orbitals brings, so the crystal may be unstable against one.", "The hull is built from a list of measured and predicted phases of these elements, in the same method. Most of those were relaxed by a learned potential and then loosely by DFT, which in a few left the potential's cell as it was.", "The states at the Fermi level are averaged over about 0.1 eV.", "The formation energy is relative to double hcp La, α-Ga and fcc Al."], "structure": {"cell": {"a": 3.788, "c": 7.602}, "sites": [["La", "2g", 0, 0, 0.2461], ["Ga", "1c", 0.5, 0.5, 0], ["Al", "1d", 0.5, 0.5, 0.5]], "relaxed_in": "r²SCAN", "before_relaxation": {"source": "a calculated one from the Alexandria database", "space_group": "P4/mmm", "cell": {"a": 3.785, "c": 7.586}, "sites": [["La", "2g", 0, 0, 0.2468], ["Ga", "1c", 0.5, 0.5, 0], ["Al", "1d", 0.5, 0.5, 0.5]]}}, "values": {"formation_energy_eV_per_atom": -0.501, "energy_above_hull_meV_per_atom": 78, "cohesive_energy_eV_per_atom": 4.07, "band_gap_eV": 0.0, "states_at_fermi_level_per_eV_per_atom": 0.34, "unenhanced_sommerfeld_coefficient_mJ_per_K2_per_mol_of_atoms": 0.81, "density_g_per_cm3": 5.7, "volume_Å3_per_atom": 27.28, "magnetic_order": "none", "dimensions_of_bonding": 3, "is_polar": false, "nearest_neighbours_Å": {"La–Ga": 3.27, "La–Al": 3.3}, "neighbours": {"La": "4 Ga at 3.27 Å, 4 Al at 3.30 Å and 6 La (1 at 3.74, 4 at 3.79 and 1 at 3.86 Å)", "Ga": "8 La at 3.27 Å [cube]", "Al": "8 La at 3.30 Å"}, "shortest_distances_of_other_pairs_Å": {"Ga–Ga": 3.79, "Al–Al": 3.79, "Ga–Al": 3.8}, "lowest_mixture_of_other_formulas": [{"formula": "LaAl", "space_group": "Cmcm", "share_of_atoms": 0.5, "formation_energy_eV_per_atom": -0.466, "structure_is_from": "the Materials Project"}, {"formula": "LaGa", "space_group": "Cmcm", "share_of_atoms": 0.5, "formation_energy_eV_per_atom": -0.69, "structure_is_from": "the Materials Project"}], "energy_above_that_mixture_meV_per_atom": 78}, "notes_on_the_results": {"notes": ["Another structure of this formula, one from Alexandria in space group Amm2, lies 56 meV per atom below the crystal. That structure has a formation energy of −0.557 eV per atom and 28.9 Å³ per atom, and is listed with 4 atoms in its primitive cell. On its own mesh of k-points, that structure's gap is zero in r²SCAN.", "No lower state came from starting with parallel spins."]}, "run_times": {"relaxation_and_ground_state": ["The learned potential PET-MAD, first guess at the structure, which DFT may not use (4 atoms): 8 s on 4 vCPUs (AMD EPYC).", "r²SCAN single point, 4 runs (4 atoms): from 4 s (294 k-points, light settings) to 7 s (294 k-points, spin-polarised, light settings) on 4 vCPUs, summing to 22 s.", "r²SCAN relaxation (4 atoms, 384 k-points, 4 steps): 8 s on 4 vCPUs (Intel Xeon).", "r²SCAN relaxation (4 atoms, 1,960 k-points, 4 steps): 17 s on 16 vCPUs (Intel Xeon).", "r²SCAN single point with band energies (4 atoms, 432 k-points, bands at 175 k-points): 12 s on 4 vCPUs (Intel Xeon).", "Together these used 7.9 vCPU-minutes."]}}